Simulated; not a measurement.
{"property": "capture of carriers at a defect's level", "host": "Hf₀.₅Zr₀.₅O₂ in hafnia's polar orthorhombic form, with Hf and Zr in alternate (001) planes", "formula": "HfZrO4", "space_group": "Pc", "defect": "F on a site of O next to N on a site of O", "symbol": "F_O–N_O", "level": "(+1/0)", "lies_on": "site 1 of O's 4 kinds (1 Hf and 2 Zr at a mean 2.11 Å in the crystal) and site 2 of O's 4 kinds (2 Hf and 1 Zr at a mean 2.11 Å in the crystal)", "method": "Every value is calculated by DFT, and not measured, in our plane-wave PAW DFT code. Each is under its method's name: the screened hybrid HSE06; DD-r²SCAN, which is r²SCAN with a share of 1/ε∞ = 0.205 of unscreened exact exchange; the middle-range hybrid HISS; or plain r²SCAN, whose gap is too narrow. The cell has 144 sites, on r²SCAN's lattice, with one mean-value k-point and smooth cutoffs centred on 510 eV (HSE06 and HISS) and 570 eV (DD-r²SCAN and r²SCAN). Each charge's start came from a search of many sites, shapes and spins in r²SCAN and HSE06, on an earlier build. HSE06 relaxed those starts. To find two states that a downhill path joins, one charge's structure is then given the other charge and relaxed. Each method relaxed both states at those spins, and followed each along the line through the minima, with closed shells kept unpolarised. Lower electronic states were searched for at both minima's structures, and not at the other points. The points take a looser SCF tolerance than the default, which moved a test's energy by under 0.2 meV. Where the carrier leaves its orbital on the defect, the difference of the two curves is extended as a straight line. Levels have Kumagai and Oba's correction (Phys. Rev. B 89, 195205), and count from that method's own band edges. The ions beyond the cell are added, as a second vibration that a point charge displaces, to the relaxation energies, Huang–Rhys factors, light, barriers and cross-sections. Cross-sections follow Alkauskas, Yan and Van de Walle (Phys. Rev. B 90, 075202), on each method's anharmonic curves. All take HSE06's electron–phonon coupling with the bands within 26 meV of the edge, uncorrected for the cell's charge, and a point charge's Sommerfeld factor at HSE06's harmonic mean mass. That analysis is by our own code. There is no spin–orbit coupling, dispersion term, vibrational entropy or narrowing of the gap by vibrations.", "lab_check": {"result": "This kind missed most of the marks that were set before it was compared with measurements. Only its levels passed. The figures are HSE06's, mostly for Si, Ge and GaN, and no gate oxide or silicon nitride was checked.", "levels": "Passed in HSE06 and DD-r²SCAN, and missed in the other two. 55 of 57 were found, and missed by 0.13 eV on average (10% of the gap), and by up to 0.67. DD-r²SCAN's missed by 0.13, HISS's by 0.18 and r²SCAN's by 0.28. Differences within a host missed by 0.14 eV, which is 90% of their mean size, though those over 0.2 eV had the right sign in 93% of pairs. The only three in oxides (Ga₂O₃ and ZnO) were all about 0.4 eV too shallow (34 to 71% of their depth). HSE06's gaps of GaN and AlN are 8% too narrow, and the other hybrids' 5 to 16% too wide. Oxides' gaps may be further off.", "relaxation_energies": "Missed. 20 were too large by 0.17 eV on average (53% of the measured mean), as an offset and not a factor, and the other hybrids' were larger still. In GaN about 0.07 eV of that comes from how the measured ones are defined. Changes within a host were good to 28%, and those over 0.1 eV had the right sign in 96% of pairs. Ten phonon energies were 37% too low, largely as they leave out the ions beyond the cell.", "light": "Missed. All 16 energies were too low, by 0.45 eV on average (17%; DD-r²SCAN's missed by 12% and HISS's by 11%) and by up to 1.3 in ZnO, though changes over 0.2 eV within a host all had the right sign. Ten widths in GaN were within 11% on average, but their order was unreliable.", "cross_sections": "Missed badly. 30 of 44 got a value. The 16 that release under three times their relaxation energy were off by a median factor of 10, and by up to 10⁵. The other 14 were off by a median factor of about 6,000, and by up to 10¹⁰ or more, nearly all too low, as were all 7 at attractive centres.", "barriers": "Missed. The cross-sections' own had a value for only 11, which missed by 0.02 eV on average, or as much as their size. Of the 16 classical barriers on the curves, 8 were under 0.1 eV, and the rest were 0.12 to 2.3 eV. So a high barrier or a small cross-section here doesn't show that the real capture is slow."}, "known_error": "A random sample, of 69 levels of 25 defects, was repeated in HSE06 in a cell about twice as large, at one k-point. In gaps over 2 eV the levels moved by 0.3% of the gap on average, the relaxation energies by 1.5% of their mean and the barriers by 5% of theirs. In narrower gaps those were 1.3%, 7% and 27%, the last mostly in a few cases. Cross-sections typically moved under twofold, but at worst by over 10⁵ (in Ge). By the later, fuller set of those repeats, about one in nine distances between the minima, and one in seven Huang–Rhys factors, moved by 10% or more. Searching 26 crossings in all coordinates changed their barriers by about 20% of their mean, and lowered 5 by over 0.1 eV. In a small cell, VASP's HSE06 repeated 172 sums of the two relaxation energies to 0.3% of their mean in the wider gaps, and to 0.5% in the narrower. In one more it ended in another electronic state, and was 55% higher. A barrier that rests on an extended curve is rough. Searching 61 defects again, with three times the random moves, found a lower state at 7 of their 183 stable charges (4%).", "definitions": "Q is the mass-weighted distance along the straight line from the higher charge's minimum (x = 0) to the lower's (x = 1). A charge's relaxation energy is its energy at the other's structure above its own minimum. Its phonon energy is from the cell's curvature along Q about that minimum, and its Huang–Rhys factor counts the phonons in its relaxation. A barrier on the curves is the least classical energy at which the two states meet, with the carrier at its band's edge. Tunnelling or a crossing off the line can make a real activation energy far lower, and a repulsive centre's field adds to it. Marcus's is (released − λ)²/4λ, for the mean relaxation energy λ, where the two are within twofold. A capture is inverted if it releases more than the final charge's relaxation energy. Light's energies are vertical ones, between the level and that band's edge. They're given where they lie in the gap and both charges keep the carrier on the defect, and don't show that it glows. A width is at half height, for a Gaussian. It takes one vibration along the line for all those in the cell, and so is narrower than they would give wherever soft and stiff ones both take part. A cross-section is for direct capture by many phonons alone, into one final structure, and is the coefficient over √(3kT/m), with the density-of-states mass. It leaves out capture through excited or hydrogen-like states, other vibrations, Auger capture and light, so a real one can be far larger. The carrier is taken to be in its band, though many oxides trap holes by themselves. A host's atom between the sites, with an empty site beside it, has sometimes just swung aside by about 1 Å, with its bonds whole. A small v is a vacancy.", "notes_with_values_in_HSE06_unless_they_name_another_method": ["In this host HSE06 traps a hole with no defect, about 0.35 eV from its band's edge. So a defect binds one only by as much as its level is deeper than that.", "Some of these results are doubtful; see the notes after them."], "band_gap_eV": {"HSE06": 5.62, "DD-r²SCAN": 6.33, "HISS": 6.49, "r²SCAN": 4.47}, "level_above_valence_band_eV": {"HSE06": 2.21, "DD-r²SCAN": 2.67, "HISS": 2.91, "r²SCAN": 1.49}, "distance_between_the_minima_u½Å": {"HSE06": 2.78, "DD-r²SCAN": 2.81, "HISS": 2.85, "r²SCAN": 2.66}, "longest_move_of_an_atom_Å": {"HSE06": 0.14, "DD-r²SCAN": 0.14, "HISS": 0.14, "r²SCAN": 0.13}, "part_of_each_relaxation_energy_from_ions_beyond_the_cell_eV": 0.29, "states": [{"charge": 1, "net_spin_μB": 1, "structure_in_HSE06": "One F lies on a 3-fold site of O, with 2 Zr at 2.14 to 2.29 Å, 1 Hf at 2.31 Å and 4 O at 2.48 to 2.74 Å. One N lies on a 3-fold site of O, with 2 Hf at 2.11 to 2.17 Å, 1 Zr at 2.22 Å and 2 O at 2.60 to 2.63 Å. Those two atoms are 2.86 Å apart.", "relaxation_energy_eV": {"HSE06": 1.23, "DD-r²SCAN": 1.28, "HISS": 1.36, "r²SCAN": 1.11}, "phonon_energy_meV": {"HSE06": 32, "DD-r²SCAN": 32, "HISS": 33, "r²SCAN": 31}, "Huang_Rhys_factor": {"HSE06": 33.0, "DD-r²SCAN": 34.0, "HISS": 36.0, "r²SCAN": 30.0}}, {"charge": 0, "net_spin_μB": 0, "structure_in_HSE06": "One F lies on a 3-fold site of O, with 2 Zr at 2.15 to 2.30 Å, 1 Hf at 2.28 Å and 5 O at 2.49 to 2.77 Å. One N lies on a 3-fold site of O, with 2 Hf at 2.02 to 2.08 Å, 1 Zr at 2.05 Å and 1 O at 2.61 Å. Those two atoms are 2.88 Å apart.", "relaxation_energy_eV": {"HSE06": 1.24, "DD-r²SCAN": 1.27, "HISS": 1.33, "r²SCAN": 1.15}, "phonon_energy_meV": {"HSE06": 33, "DD-r²SCAN": 34, "HISS": 34, "r²SCAN": 33}, "Huang_Rhys_factor": {"HSE06": 32.0, "DD-r²SCAN": 33.0, "HISS": 34.0, "r²SCAN": 29.0}}], "electron_capture": {"reaction": "F_O–N_O(+1) + e⁻ → F_O–N_O(0)", "centre": "attractive", "energy_released_eV": {"HSE06": 3.41, "DD-r²SCAN": 3.66, "HISS": 3.59, "r²SCAN": 2.98}, "Marcus's_barrier_eV": {"HSE06": 0.96, "DD-r²SCAN": 1.11, "HISS": 0.94, "r²SCAN": 0.76}, "emitted_light_eV": {"HSE06": 2.17, "DD-r²SCAN": 2.38, "HISS": 2.26, "r²SCAN": 1.83}, "its_width_at_0_K_eV": {"HSE06": 0.54, "DD-r²SCAN": 0.54, "HISS": 0.56, "r²SCAN": 0.52}, "absorbed_light_that_frees_the_carrier_eV": {"HSE06": 4.64, "DD-r²SCAN": 4.94, "HISS": 4.94, "r²SCAN": 4.09}, "doubts_on_the_cross_section": "An attractive centre often captures much faster through its hydrogen-like states.", "direct_multiphonon_cross_section_at_300_K_cm²": {"HSE06": 2.4e-24, "DD-r²SCAN": "under 1e-24", "HISS": 1.4e-24, "r²SCAN": 4.4e-22}, "in_HSE06": {"coupling_eV_per_u½Å": 0.0092, "coupling_taken_at": "F_O–N_O(0)", "Sommerfeld_factor_at_300_K": 9.2, "coefficient_at_300_K_cm³_per_s": 2.1e-17, "cross_section_cm²": {"150 K": "under 1e-24", "450 K": 6.7e-23}, "its_activation_energy_near_300_K_eV": 0.18}}, "hole_capture": {"reaction": "F_O–N_O(0) + h⁺ → F_O–N_O(+1)", "centre": "neutral", "energy_released_eV": {"HSE06": 2.21, "DD-r²SCAN": 2.67, "HISS": 2.91, "r²SCAN": 1.49}, "barrier_rests_on_an_extended_curve_in": "r²SCAN", "barrier_on_the_curves_eV": {"r²SCAN": 0.04}, "Marcus's_barrier_eV": {"HSE06": 0.19, "DD-r²SCAN": 0.38, "HISS": 0.45, "r²SCAN": 0.03}, "emitted_light_eV": {"HSE06": 0.98, "DD-r²SCAN": 1.39, "HISS": 1.55, "r²SCAN": 0.38}, "its_width_at_0_K_eV": {"HSE06": 0.54, "DD-r²SCAN": 0.55, "HISS": 0.57}, "absorbed_light_that_frees_the_carrier_eV": {"HSE06": 3.45, "DD-r²SCAN": 3.95, "HISS": 4.24, "r²SCAN": 2.63}, "direct_multiphonon_cross_section_at_300_K_cm²": {"HSE06": 9e-17, "DD-r²SCAN": 9.4e-19, "HISS": 2.5e-19, "r²SCAN": 6.5e-15}, "its_range_among_the_hybrids_in_decades": 2.6, "in_HSE06": {"coupling_eV_per_u½Å": 0.026, "coupling_taken_at": "F_O–N_O(+1)", "Sommerfeld_factor_at_300_K": 1.0, "coefficient_at_300_K_cm³_per_s": 6.7e-10, "cross_section_cm²": {"150 K": 3.9e-17, "450 K": 2.1e-16}, "its_activation_energy_near_300_K_eV": 0.05}}, "agreement_between_methods": {"the_level_lies": {"in the gap's lower half": "HSE06, DD-r²SCAN, HISS and r²SCAN"}, "the_lower_barrier_on_the_curves_is": {"the hole's": "HSE06, DD-r²SCAN, HISS and r²SCAN"}, "the_electron's_capture_is": {"inverted": "HSE06, DD-r²SCAN, HISS and r²SCAN"}, "the_hole's_capture_is": {"inverted": "HSE06, DD-r²SCAN, HISS and r²SCAN"}, "range_of_λ_among_the_hybrids_as_percent_of_its_mean": 9}, "atoms_in_HSE06": {"orbital_that_takes_the_carrier": "By Löwdin's projections at x = 0.5 and one k-point, which can make like atoms differ, it has 64% on N1 (mostly p) and 5% on Hf1 (mostly d), and 1% on the half of the atoms that is furthest from the defect.", "bonds_and_near_distances_that_change_most_Å_from_+1_to_0": ["Zr2–N1 2.219 → 2.054", "Zr2–O10 2.271 → 2.422", "O9–Hf1 2.197 → 2.303", "Hf1–N1 2.110 → 2.017", "Hf2–N1 2.170 → 2.080", "Zr2–O8 2.135 → 2.216"], "columns": "atom | place at x = 0, in Å from the defect's middle | move to x = 1, in Å | moments at x = 0 and 1, in μB | Bader charges likewise", "nearest_atoms": ["F1 | -0.62 -0.01 1.29 | 0.00 0.00 -0.01 | 0.00 0.00 | -0.82 -0.83", "N1 | 0.62 0.01 -1.29 | -0.04 0.01 -0.05 | 0.73 0.00 | -1.29 -1.73", "Hf1 | 1.57 1.75 -0.57 | -0.06 -0.11 -0.03 | 0.03 0.00 | 2.74 2.70", "Zr1 | -1.48 1.81 2.01 | -0.01 0.01 0.00 | 0.00 0.00 | 2.76 2.75", "Hf2 | -1.13 -1.12 -0.68 | 0.06 0.05 -0.01 | 0.02 0.00 | 2.74 2.72", "Zr2 | 1.22 -1.01 -3.16 | -0.03 0.07 0.11 | 0.02 0.00 | 2.70 2.66", "Zr3 | 1.30 -1.04 1.99 | 0.00 -0.01 0.00 | 0.00 0.00 | 2.75 2.74", "O1 | 0.18 -2.28 0.67 | 0.00 -0.01 0.01 | 0.01 0.00 | -1.39 -1.39", "O2 | -0.05 -2.43 -1.88 | 0.00 -0.02 0.01 | 0.01 0.00 | -1.38 -1.38", "O3 | -3.15 0.69 1.22 | -0.01 0.01 0.01 | 0.00 0.00 | -1.37 -1.37", "O4 | -1.94 0.64 -1.30 | -0.09 0.01 0.00 | 0.05 0.00 | -1.36 -1.38", "O5 | 2.03 0.67 1.23 | -0.01 0.00 0.01 | 0.01 0.00 | -1.36 -1.37", "O6 | 0.64 0.02 3.73 | 0.00 0.00 0.00 | 0.00 0.00 | -1.38 -1.38", "O7 | 3.28 0.69 -1.30 | 0.02 -0.02 -0.02 | 0.02 0.00 | -1.37 -1.38", "O8 | 0.17 -2.38 -4.42 | 0.00 0.01 0.02 | 0.00 0.00 | -1.39 -1.39", "O9 | 2.81 3.05 0.69 | -0.01 0.00 0.00 | 0.00 0.00 | -1.39 -1.39", "O10 | 2.83 -2.03 -4.41 | 0.03 -0.02 -0.01 | 0.00 0.00 | -1.39 -1.39"]}, "curves_in_HSE06": {"columns": "x | Q in u½Å | the cell's energy in eV above its own minimum, of F_O–N_O(+1) | of F_O–N_O(0). Brackets mark a point that the curve leaves out, as one charge's electrons are changing their state there or before it, and a dash one that wasn't obtained.", "points": ["-1.69 | -4.69 | 2.602 | 6.147", "-1.24 | -3.44 | 1.400 | 4.383", "-0.81 | -2.24 | 0.598 | 2.940", "-0.39 | -1.08 | 0.138 | 1.780", "0.00 | 0.00 | 0.000 | 0.951", "0.25 | 0.69 | 0.058 | 0.545", "0.50 | 1.39 | 0.235 | 0.247", "0.75 | 2.08 | 0.530 | 0.063", "1.00 | 2.78 | 0.946 | 0.000", "1.37 | 3.82 | 1.788 | 0.149", "1.75 | 4.86 | (2.815) | 0.613", "2.12 | 5.88 | – | 1.414", "2.49 | 6.92 | – | 2.617"]}, "host_crystal": {"primitive_cell_Å": ["0.0000 5.0511 0.0000", "-0.0077 0.0000 5.0781", "5.2654 0.0000 -0.0080"], "supercell_matrix": [[-2, 1, -1], [1, -2, -1], [-1, -2, 1]], "nearest_image_Å": 12.5, "means_over_directions_in_r²SCAN": {"optical_permittivity": 4.88, "static_permittivity": 23.6, "mean_longitudinal_optical_phonon_meV": 83}, "masses_of_one_band_and_valley_in_HSE06": {"electron": {"density_of_states": 1.8, "harmonic_mean": 1.8}, "hole": {"density_of_states": 2.5, "harmonic_mean": 1.7}}}, "notes_on_the_results": {"notes_with_values_in_HSE06_unless_they_name_another_method": ["F_O–N_O(+1) is never the lowest charge (a negative U), by at least 0.04 eV: +2 and 0 are equal at 1.77 eV from the valence band's edge, though their lowest states and its own aren't all on one kind of site.", "This F_O–N_O(0) lies 0.48 eV above the lowest that was found at that charge, which lies on site 1 of O's 4 kinds (1 Hf and 2 Zr at a mean 2.11 Å in the crystal) and site 4 of O's 4 kinds (2 Hf and 2 Zr at a mean 2.19 Å in the crystal). The level between the two charges' lowest states, which needs a change of site, is at 1.73 eV from the valence band's edge."]}, "run_times": ["HSE06 relaxation and search for lower electronic states in our DFT code, 4 runs (144 atoms): 27 to 39 s each on one H100.", "HSE06 in our DFT code: both charges' relaxations, the points of both curves, and the searches for lower electronic states (144 atoms): 211 s on one H100.", "HSE06 relaxation of the perfect supercell, and band edges in the primitive cell, in our DFT code (144 atoms): 24 s on one H200.", "HSE06 electron–phonon couplings with the band edges in our DFT code (144 atoms): 145 s on one H100.", "DD-r²SCAN in our DFT code: both charges' relaxations, the points of both curves, and the searches for lower electronic states (144 atoms): 346 s on one H100.", "DD-r²SCAN relaxation of the perfect supercell, and band edges in the primitive cell, in our DFT code (144 atoms): 31 s on one H200.", "HISS in our DFT code: both charges' relaxations, the points of both curves, and the searches for lower electronic states (144 atoms): 288 s on one H100.", "HISS relaxation of the perfect supercell, and band edges in the primitive cell, in our DFT code (144 atoms): 34 s on one H200.", "r²SCAN in our DFT code: both charges' relaxations, the points of both curves, and the searches for lower electronic states (144 atoms): 803 s on 32 vCPUs (Intel Xeon 6975P-C).", "r²SCAN relaxation of the perfect supercell, and band edges in the primitive cell, in our DFT code (144 atoms): 30 s on 32 vCPUs (AMD EPYC)."]}